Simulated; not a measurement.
{"formula": "LaAc2ThBi4", "space_group": "P2/m", "property": "Bader charges", "method": {"name": "r²SCAN+rVV10, with Bader's analysis of the density", "program": "our DFT code", "known_error": "In our tests on over 100 crystals, our DFT code's and VASP's mean charges of an element differed by 0.01 e in the median, and by about 0.3 e at most, in perchlorates, where our DFT code's match a calculation with all the electrons."}, "notes": ["A Bader charge is not an oxidation state: in a salt it's usually smaller, and in an alloy it also counts how the atoms share the space.", "Our own script averages the atoms' charges, and gives any maximum of the density on a bond between two like atoms of a non-metal or metalloid to those atoms.", "Electrons between the atoms, as in an electride, count as an atom's unless the density has a maximum there.", "The values leave out spin–orbit coupling."], "structure": {"cell": {"a": 8.185, "b": 4.725, "c": 8.209, "beta": 109.34}, "sites": [["La", "1a", 0, 0, 0], ["Ac", "1f", 0, 0.5, 0.5], ["Ac", "1g", 0.5, 0, 0.5], ["Th", "1e", 0.5, 0.5, 0], ["Bi", "2m", 0.2582, 0, 0.7649], ["Bi", "2n", 0.2496, 0.5, 0.2371]], "relaxed_in": "r²SCAN+rVV10", "starting_structure": "a calculated one from the Alexandria database"}, "values": {"mean_charges_e": {"La": 1.54, "Ac": 1.68, "Th": 1.75, "Bi": -1.66}, "mean_basin_volumes_Å3": {"La": 25.2, "Ac": 29.1, "Th": 27.2, "Bi": 47.2}}, "ground_state": {"method": "r²SCAN+rVV10", "program": "our DFT code", "energy_above_hull_meV_per_atom": 0, "magnetic_order": "none"}, "run_times": {"this_property": ["Our DFT code, r²SCAN+rVV10 single point with Bader charges (8 atoms, 288 k-points): 29 s on 16 vCPUs (Intel Xeon)."]}}